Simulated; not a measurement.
{"formula": "Mg2ZnTe3", "space_group": "Cc", "property": "point defect", "of": {"defect": "Mg on Zn's site"}, "method": {"name": "DD-RSH-CAM supercell at one k-point, with the atoms held where r²SCAN+rVV10 left them after a search in PBEsol, and corrected for its size", "program": "VASP 6.6.1, with our DFT code for the band gap and the permittivities, and pydefect 0.10.1 for the correction", "known_error": "This sort of defect wasn't checked systematically, but donors' levels deeper than 0.1 eV were 0.4 eV from measured ones on average, and anion vacancies' 0.2 eV."}, "notes": ["Charges from +2 to −2 were calculated, in a supercell of 48 atoms whose images lie 11.8 Å apart. There, at one mean-value k-point, away from Γ, VASP relaxed 15 defect structures with PBEsol, and then, with r²SCAN+rVV10, the best at each charge that the defect held. A relaxation stops, often at its first step in the second functional, once it is predicted to gain under 4 meV more in the first or 8 meV in the second, and that gain is counted. One that runs out of steps may have up to 50 meV left. The size correction (after Kumagai and Oba) uses a static permittivity of 8.2.", "An electron that might trap itself beside it wasn't sought. Only the nearest neighbours are listed, so longer bonds may be left out.", "The remaining notes are on the crystal's structure and ground state.", "The gap in r²SCAN+rVV10 is typically 20 to 30% too narrow, by our tests.", "With spin–orbit coupling a gap in r²SCAN+rVV10 is usually too narrow, so it needn't be nearer the real one than the gap without."], "structure": {"cell": {"a": 7.737, "b": 13.444, "c": 7.714, "beta": 109.17}, "sites": [["Mg", "4a", 0, 0.0841, 0], ["Mg", "4a", 0.0006, 0.253, 0.5006], ["Zn", "4a", 0.0012, 0.4199, 0.0014], ["Te", "4a", 0.3633, 0.4159, 0.1189], ["Te", "4a", 0.3799, 0.2421, 0.6199], ["Te", "4a", 0.3824, 0.077, 0.1364]], "relaxed_in": "r²SCAN+rVV10", "starting_structure": "a calculated one from the Alexandria database"}, "values": {"host_band_gap_eV": 3.54, "stable_charges": [0], "transition_levels": []}, "ground_state": {"method": "r²SCAN+rVV10", "program": "our DFT code", "energy_above_hull_meV_per_atom": 14, "magnetic_order": "none"}, "notes_on_the_results": {"notes": ["VASP then ran DD-RSH-CAM on one of the defect's structures and on the perfect cell, with the atoms held. Those are the states that were stable in r²SCAN or might become so, and the hybrid hasn't tested any other charge. The valence-band top is the perfect cell's highest level, moved by r²SCAN's step from its k-point to the true top, and the gap of 3.5 eV is DD-RSH-CAM's by our DFT code. These values leave out spin–orbit coupling, which narrows the ground state's gap by 0.25 eV. DD-RSH-CAM's share of exact exchange falls from 100% at short range to 17% at long range, which is the inverse of the crystal's electronic permittivity, and is half way between at 0.4 Å.", "The defect is neutral at every Fermi level, with no level found in the gap. No positive state was found to be stable in the gap. No negative state was found to be stable in the gap.", "Counting from the valence-band top, the study from r²SCAN+rVV10's energies, in HSE06's gap of 2.9 eV, has no level in the gap.", "At a charge of 0, it has 4 Te at 2.78 Å, where Zn had 4 Te at 2.65 Å."]}, "run_times": {"this_property": ["Our DFT code, r²SCAN DFPT permittivity and Born charges with their ground state (12 atoms, 36 k-points, further k-points of its own for the field's response): 7.0 min on 4 vCPUs (Intel Xeon Platinum 8259CL).", "Our DFT code, RPA@r²SCAN dielectric matrix at one q-point with its ground state (12 atoms, 1 k-point, 1,581 empty bands, 150 eV screening cutoff): 90 s on 16 vCPUs (Intel Xeon).", "Our DFT code, DD-RSH-CAM single point (12 atoms, 3×3×3 k-mesh): 69 s on 16 vCPUs (AMD EPYC).", "Our DFT code, DD-RSH-CAM's screened stand-in single point with band energies (12 atoms, 3×3×3 k-mesh, bands at 3 k-points): 2.5 min on 16 vCPUs (Intel Xeon 6975P-C).", "Our DFT code, r²SCAN single point, 2 runs (12 atoms): 28 s (3×3×3 k-mesh) and 40 s (5×5×5 k-mesh) on 4 vCPUs.", "Our DFT code, r²SCAN single point with band energies, 3 runs (12 atoms): from 17 s (4×4×4 k-mesh, bands at 4 k-points) to 2.6 min (3×3×3 k-mesh, bands at 80 k-points) on 4 vCPUs, summing to 3.2 min.", "Our DFT code, HSE06 single point with band energies (12 atoms, 3×3×3 k-mesh, bands at 3 k-points): 75 s on 16 vCPUs (AMD EPYC).", "Our DFT code, r²SCAN DFPT Γ-point phonons, permittivity and Born charges with their ground state (12 atoms, 36 k-points, further k-points of its own for the field's response): 8.8 min on 4 vCPUs (Intel Xeon Platinum 8259CL).", "pydefect, finite-size charge corrections, 14 runs: 2 to 3 s each on 4 vCPUs (AMD EPYC), summing to 39 s.", "Its runs, timed or not, include those on the perfect crystal, and the semilocal search for the defect's structures."]}}